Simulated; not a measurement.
{"formula": "Nb2PTe2", "space_group": "R-3m", "property": "plasma frequency and Fermi velocity", "method": {"name": "r²SCAN+rVV10", "program": "The DFT code and BoltzTraP2 26.3.1", "known_error": "In our tests on 28 metals, its plasma frequencies missed the measured ones by 13% in the median and were mostly too high, most of all in the magnets Fe and FeSn, at 1.7 and 2.6 times the measured."}, "notes": ["BoltzTraP2 interpolated the bands from 198 irreducible k-points. The sums over the Fermi surface are at 300 K, without spin–orbit coupling. The plasma frequency is Drude's, unscreened. All electrons are taken to have one mean free path λ, which isn't calculated. Correlations that make electrons heavier are left out."], "structure": {"cell": {"a": 3.677, "c": 29.675}, "sites": [["Nb", "6c", 0, 0, 0.3754], ["P", "3a", 0, 0, 0], ["Te", "6c", 0, 0, 0.2262]], "relaxed_in": "r²SCAN+rVV10", "starting_structure": "a calculated one from the Alexandria database"}, "values": {"plasma_frequency_eV": 3.48, "rms_fermi_velocity_1e5_m_per_s": 5.07, "resistivity_times_mean_free_path_1e-16_ohm_m2": 21.9, "lowest_plasma_frequency_eV": 1.26, "highest_plasma_frequency_eV": 4.17, "resistivity_times_mean_free_path_along_best_axis_1e-16_ohm_m2": 15.3, "resistivity_times_mean_free_path_along_worst_axis_1e-16_ohm_m2": 170}, "ground_state": {"method": "r²SCAN+rVV10", "program": "dft", "energy_above_hull_meV_per_atom": 42, "magnetic_order": "none"}, "notes_on_the_results": {"notes": ["The plasma frequency is 4.17 eV in the ab plane and 1.26 along c, with a root mean square of 3.48. On their own k-mesh, these sums have 0.42 states per eV and atom at the Fermi level.", "The resistivity times λ is 15.3 × 10⁻¹⁶ Ω m² in the ab plane and 170 along c, with a harmonic mean of 21.9."]}, "run_times": {"this_property": ["r²SCAN+rVV10 single point with band energies, 2 runs (5 atoms, 432 k-points): 9 s (bands at 88 k-points) and 11 s (bands at 198 k-points) on 4 vCPUs (AMD EPYC).", "r²SCAN+rVV10 single point with band energies (5 atoms, 432 k-points, bands at 320 k-points): 6 s on 16 vCPUs (AMD EPYC).", "BoltzTraP2, band interpolation and Boltzmann transport, 2 runs (5 atoms, 3 bands): 4 s (88 irreducible k-points) and 4 s (198 irreducible k-points) on 4 vCPUs (AMD EPYC).", "Together these used 3.5 vCPU-minutes."]}}